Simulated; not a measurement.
{"title": "On CaF₂(111), one Ca atom takes 1 CH₃ in exchange for the surface's halide", "sort": "ligand exchange", "process": "A model of a step in thermal atomic layer etching. Materials and reagents are varied systematically, so this pair needn't be a known or workable etch.", "surface": "CaF₂(111). The reacting atom is one of the top Ca atoms, chosen for its low coordination. It starts with 7 F as neighbours, of which no F is terminal.", "notation": "Each energy is that of its equation's right side less the left, so it's negative where energy is released. What isn't in square brackets is a gas.", "series": [{"series": "On fluorides and fluorinated surfaces, a metal atom takes 1 CH₃ in exchange for the surface's halide", "what_changes": "the surface", "here": "CaF₂(111)"}, {"series": "On the (111) face of a fluorite difluoride, a metal atom takes 1 CH₃ in exchange for the surface's halide", "what_changes": "the compound", "here": "CaF₂"}, {"series": "On CaF₂(111), one Ca atom takes 1 of an anionic ligand in exchange for the surface's halide", "what_changes": "the ligand", "here": "CH₃"}, {"series": "On CaF₂(111), one Ca atom takes one CH₃ after another", "what_changes": "their number", "here": 1}], "method": {"slab": "The slab was cut from the crystal, at r²SCAN+rVV10's lattice, as a stoichiometric and nonpolar one whose ending the learned potential PET-MAD chose. Both its sides were relaxed in r²SCAN+rVV10 before its lowest atoms were held. For this record DFT relaxed all but the 24 held atoms of the slab's 108 (Ca₃₆F₇₂), in a periodic cell of 13.27 by 13.27 Å at 60° (1.52 nm²) that is 27.5 Å high.", "dft": "Plane-wave PAW DFT in our DFT code, with a cutoff of 570 eV (around which the plane waves fade out), the Γ point alone, Gaussian smearing of 0.02 eV and a dipole correction. Each gas is one molecule in a box, at the same cutoff. Structures were converged on r²SCAN+rVV10's own forces, to 0.03 eV/Å unless a doubt says otherwise, by our optimiser, in which a learned potential only chooses the next point. Each energy is then a single point with a search for lower electronic states, magnetic ones included. The values in HSE06-D3(BJ), rev-vdW-DF2, RPBE and ωB97M-V are such single points on r²SCAN+rVV10's structures, and not those methods' own minima or saddles. RPBE has no dispersion term, so can put a state that dispersion binds, as it does a large adsorbed molecule, far too high.", "search": "Each changed surface was searched with the potential PET-MAD-S 1.6, learned from r²SCAN without spin, with D3(BJ) added, in 144 to 480 relaxations from random starts, short hot dynamics, ligands placed anew and hops of anions. Only forms in which every ligand is whole and bonded to the reacting atom, and no other metal atom has moved by over 1.6 Å, were counted. Those counts include a deeper search, from new starts and with more moves of anions, for the surface without its Ca atom and 2 F. The vacancy was also searched without the limit on moves, which gained 0.1 eV at most. Molecules' shapes and spins were searched with the learned potential OrbMol-v2. DFT relaxed the lowest one or few of each, and its own lowest is given. A lower form may exist.", "crystal": "The bulk crystal is CaF₂ in the space group Fm-3m, relaxed in r²SCAN+rVV10, with a 7×7×7 mesh of k-points."}, "known_errors": ["This sort missed our check against the temperatures at which chlorosilanes and TiCl₄ begin to etch fluoride powders, which tests only an order. Over 17 cases, the energy of an atom's whole removal from one flat face in r²SCAN+rVV10 put 28 of 38 like pairs (74%) in the measured order, where the mark was 75% and chance gives 50%. Those cases rest on seven slabs, and no other ligand or sort of surface was tested.", "A search with twice the effort and another seed led DFT to a form of one of the changed surfaces over 0.1 eV lower in 11 of 46 repeated cases (by up to 1.33 eV). Those repeats were made without any deeper search. On halides, slabs with 1.5 to 2.1 times the atoms changed 12 cases' energies by 0.076 eV on average (2.1% of their mean size), and by at most 0.22. VASP, on the same structures and where it found the same total moments, changed 26 cases' energies by 0.035 eV on average (1.3% of their mean size), and by at most 0.18. A finer k-mesh changed 24 cases' energies by 0.007 eV on average (0.2% of their mean size), and by at most 0.08.", "With two or more ligands on the atom, one search alone can miss a far lower form. ", "Molecules and crystals passed our check of the changes between like cases, against measured or tabulated enthalpies, which include the vibrations that these energies lack. r²SCAN+rVV10's mean errors, with their shares of the enthalpies' mean size, were 0.17 eV (5%) for 19 sublimations of halides, 0.10 eV (9%) for 13 gaseous dimers and adducts, 0.31 eV (33%) for 9 gas reactions that each exchange two to four F for Cl (half of it from InF₃ alone) and 0.33 eV (35%) for 4 reactions that form gaseous acetylacetonates. In the first two groups its values mostly lie above the enthalpies. On r²SCAN+rVV10's structures the four shares were 4, 8, 50 and 52% in HSE06-D3(BJ); 11, 10, 39 and 46% in rev-vdW-DF2; 43, 42, 41 and 53% in RPBE; 4, 5, 35 and 24% in ωB97M-V.", "Energies are electronic ones, extrapolated to no smearing, with no zero-point, thermal or entropy terms and no spin–orbit coupling. They hold for this slab and coverage, and the slab's size wasn't varied for this case.", "These are differences between minima. No barrier was calculated, nor any decomposition of the ligands, and each gas is the one written molecule, though some would condense or form larger ones."], "values": [{"quantity": "energy to take up the last ligand from its acid", "definition": "[the starting surface] + CH₄ → [the surface with 1 CH₃ on its Ca atom and 1 F fewer] + HF", "eV": {"r²SCAN+rVV10": 3.21, "HSE06-D3(BJ)": 3.06, "rev-vdW-DF2": 3.15, "RPBE": 3.21, "ωB97M-V": 3.14}, "agreement": "The 4 methods with dispersion agree on the sign, and span 0.15 eV, or 5% of r²SCAN+rVV10's value. RPBE, without dispersion, has the same sign as r²SCAN+rVV10."}, {"quantity": "energy for the atom to leave with its ligands", "definition": "[the surface with 1 CH₃ on its Ca atom and 1 F fewer] → [the surface without its Ca atom and 2 F] + CaF(CH₃)", "eV": {"r²SCAN+rVV10": 6.12, "HSE06-D3(BJ)": 6.04, "rev-vdW-DF2": 5.47, "RPBE": 4.18, "ωB97M-V": 6.18}, "agreement": "The 4 methods with dispersion agree on the sign, and span 0.71 eV, or 12% of r²SCAN+rVV10's value. RPBE, without dispersion, has the same sign as r²SCAN+rVV10."}, {"quantity": "energy for the atom to leave as its plain halide", "definition": "[the starting surface] → [the surface without its Ca atom and 2 F] + CaF₂", "eV": {"r²SCAN+rVV10": 6.55, "HSE06-D3(BJ)": 6.46, "rev-vdW-DF2": 5.92, "RPBE": 4.75, "ωB97M-V": 6.66}, "agreement": "The 4 methods with dispersion agree on the sign, and span 0.74 eV, or 11% of r²SCAN+rVV10's value. RPBE, without dispersion, has the same sign as r²SCAN+rVV10."}, {"quantity": "energy of the whole removal from this site", "definition": "[the starting surface] + CH₄ → [the surface without its Ca atom and 2 F] + CaF(CH₃) + HF", "eV": {"r²SCAN+rVV10": 9.33, "HSE06-D3(BJ)": 9.09, "rev-vdW-DF2": 8.62, "RPBE": 7.4, "ωB97M-V": 9.32}, "agreement": "The 4 methods with dispersion agree on the sign, and span 0.71 eV, or 8% of r²SCAN+rVV10's value. RPBE, without dispersion, has the same sign as r²SCAN+rVV10."}, {"quantity": "energy of the whole removal from the bulk crystal", "definition": "[one Ca atom's share of the bulk crystal] + CH₄ → CaF(CH₃) + HF", "eV": {"r²SCAN+rVV10": 7.4, "HSE06-D3(BJ)": 7.21, "rev-vdW-DF2": 6.82, "RPBE": 5.84, "ωB97M-V": 7.26}, "agreement": "The 4 methods with dispersion agree on the sign, and span 0.58 eV, or 8% of r²SCAN+rVV10's value. RPBE, without dispersion, has the same sign as r²SCAN+rVV10."}, {"quantity": "energy to take up the last ligand from another reagent", "definition": "[the starting surface] + Al(CH₃)₃ → [the surface with 1 CH₃ on its Ca atom and 1 F fewer] + AlF(CH₃)₂", "eV": {"r²SCAN+rVV10": 1.04, "HSE06-D3(BJ)": 1.02, "rev-vdW-DF2": 1.04, "RPBE": 1.15, "ωB97M-V": 1.03}, "agreement": "The 4 methods with dispersion agree on the sign, and span 0.02 eV, or 2% of r²SCAN+rVV10's value. RPBE, without dispersion, has the same sign as r²SCAN+rVV10."}, {"quantity": "energy of the whole removal from this site by that reagent", "definition": "[the starting surface] + Al(CH₃)₃ → [the surface without its Ca atom and 2 F] + CaF(CH₃) + AlF(CH₃)₂", "eV": {"r²SCAN+rVV10": 7.16, "HSE06-D3(BJ)": 7.05, "rev-vdW-DF2": 6.51, "RPBE": 5.34, "ωB97M-V": 7.2}, "agreement": "The 4 methods with dispersion agree on the sign, and span 0.69 eV, or 10% of r²SCAN+rVV10's value. RPBE, without dispersion, has the same sign as r²SCAN+rVV10."}], "states": {"about": "All of these are r²SCAN+rVV10's, unless a key names another method. An atom's number is its place in the cell, and a bonded neighbour is any atom within about 1.3 times the sum of the covalent radii. A slab's gap and edges are those of the whole thin slab at its k-points, surface states and underside included, so they aren't the material's own. Where a molecule has no bound empty level, its LUMO is a state of its box. The dipole is the whole cell's, and is positive where its positive end is on top. Numbers differ from state to state. Positions are those of the reacting atom, its ligands and their bonded neighbours, or of the atoms around a vacancy, with the vacuum along +z.", "each": [{"state": "the starting surface", "formula": "Ca₃₆F₇₂", "bonded_neighbours_Å": {"Ca16": "F64 2.33, F96 2.35, F65 2.35, F86 2.35, F84 2.35, F67 2.35, F87 2.35"}, "bonds_that_tie_it_to_the_surface_Å": {"Ca16": [2.33, 2.35, 2.35, 2.35, 2.35, 2.35, 2.35]}, "bader_charges_e": {"Ca16": 1.7}, "gap_eV": {"r²SCAN+rVV10": 7.54, "HSE06-D3(BJ)": 8.63}, "band_edges_from_the_vacuum_eV": {"r²SCAN+rVV10": {"highest_filled": -8.5, "lowest_empty": -0.96}, "HSE06-D3(BJ)": {"highest_filled": -9.56, "lowest_empty": -0.93}}, "dipole_e_Å": 0.03, "positions_Å": "Ca16 9.95 9.58 13.05; F64 9.95 9.58 10.71; F65 7.74 9.58 12.25; F67 11.06 7.66 12.26; F84 11.06 11.49 12.26; F86 8.85 7.66 13.84; F87 12.16 9.58 13.84; F96 8.85 11.49 13.85"}, {"state": "the surface with 1 CH₃ on its Ca atom and 1 F fewer", "formula": "Ca₃₆CH₃F₇₁", "bonded_neighbours_Å": {"Ca16": "F64 2.34, F84 2.34, F67 2.34, F65 2.34, F95 2.34, F86 2.35, C108 2.71"}, "bonds_that_tie_it_to_the_surface_Å": {"Ca16": [2.34, 2.34, 2.34, 2.34, 2.34, 2.35]}, "ligands'_bonds_to_metal_atoms_Å": ["CH₃: C108–Ca16 2.71, C108–Ca24 2.71, C108–Ca34 2.70"], "rise_from_its_starting_place_Å": 0.0, "bader_charges_e": {"Ca16": 1.68, "C108": -0.61, "sum over the ligands": -0.78}, "gap_eV": {"r²SCAN+rVV10": 4.5, "HSE06-D3(BJ)": 5.12}, "band_edges_from_the_vacuum_eV": {"r²SCAN+rVV10": {"highest_filled": -5.54, "lowest_empty": -1.04}, "HSE06-D3(BJ)": {"highest_filled": -6.13, "lowest_empty": -1.01}}, "dipole_e_Å": -0.05, "positions_Å": "Ca16 9.94 9.58 13.05; Ca24 13.27 7.65 13.05; Ca34 13.27 11.50 13.05; F64 9.94 9.57 10.71; F65 7.73 9.57 12.26; F67 11.07 7.69 12.26; F84 11.07 11.46 12.26; F86 8.84 7.66 13.84; F95 8.84 11.49 13.84; C108 12.16 9.58 14.59; H109 11.68 10.44 15.08; H110 11.65 8.72 15.08; H111 13.16 9.56 15.08"}, {"state": "CH₄", "formula": "CH₄", "bonded_neighbours_Å": {"H1": "C2 1.09"}, "bader_charges_e": {"H1": -0.01, "C2": 0.02}}, {"state": "HF", "formula": "HF", "bonded_neighbours_Å": {"H1": "F2 0.92"}, "bader_charges_e": {"H1": 0.72, "F2": -0.72}}, {"state": "the surface without its Ca atom and 2 F", "formula": "Ca₃₅F₇₀", "other_starts_relaxed_by_dft_lie_higher_by_eV": [0.26, 0.45], "bonded_neighbours_Å": {"F64": "Ca30 2.25, Ca35 2.25, Ca14 2.38", "F63": "Ca14 2.24, Ca31 2.25, Ca15 2.25", "F66": "Ca21 2.21, Ca23 2.29, Ca15 2.33", "F83": "Ca32 2.21, Ca33 2.29, Ca31 2.33", "F93": "Ca33 2.21, Ca23 2.21", "Ca23": "F93 2.21, F66 2.29, F84 2.37, F37 2.38, F44 2.39, F48 2.43, F86 2.49", "Ca33": "F93 2.21, F83 2.29, F85 2.37, F72 2.38, F44 2.39, F70 2.43, F92 2.49", "Ca35": "F71 2.22, F64 2.25, F74 2.26, F87 2.30, F78 2.31, F90 2.33"}, "gap_eV": {"r²SCAN+rVV10": 6.36, "HSE06-D3(BJ)": 7.39}, "dipole_e_Å": 0.2, "positions_Å": "Ca23 -0.04 7.70 13.10; Ca33 -0.04 11.45 13.10; Ca35 6.43 11.42 12.96; F63 9.95 9.58 10.56; F64 7.56 9.57 12.35; F66 -2.18 7.48 12.32; F83 -2.18 11.68 12.31; F93 -0.58 9.58 14.14"}, {"state": "CaF(CH₃)", "formula": "CaCH₃F", "bonded_neighbours_Å": {"Ca1": "F2 1.97, C3 2.38"}, "bader_charges_e": {"Ca1": 1.57, "F2": -0.82, "C3": -0.58}, "homo_lumo_gap_eV": {"r²SCAN+rVV10": 3.01, "HSE06-D3(BJ)": 3.38}, "positions_Å": "Ca1 8.15 9.43 7.83; F2 8.43 10.38 9.53; C3 8.20 7.09 7.36; H4 8.63 6.53 8.20; H5 7.21 6.65 7.19; H6 8.80 6.80 6.48"}, {"state": "CaF₂", "formula": "CaF₂", "bonded_neighbours_Å": {"Ca1": "F3 1.98, F2 1.98"}, "bader_charges_e": {"Ca1": 1.65, "F3": -0.82}}, {"state": "Al(CH₃)₃", "formula": "AlC₃H₉", "bonded_neighbours_Å": {"Al1": "C2 1.95, C10 1.95, C6 1.95"}, "bader_charges_e": {"Al1": 2.35, "C10": -0.75}}, {"state": "AlF(CH₃)₂", "formula": "AlC₂H₆F", "bonded_neighbours_Å": {"Al1": "F2 1.66, C3 1.94, C7 1.94"}, "bader_charges_e": {"Al1": 2.41, "F2": -0.89, "C7": -0.77}}]}, "run_times": ["r²SCAN+rVV10 relaxation in our DFT code, with the learned potential PET-MAD choosing the steps, 8 runs (105 to 111 atoms): 29 to 72 s each on 16 vCPUs (AMD EPYC).", "r²SCAN+rVV10 single point in our DFT code, with a search for lower electronic states, 8 runs (105 to 111 atoms): 48 to 64 s each on 16 vCPUs (AMD EPYC).", "search for low forms with the learned potential PET-MAD and D3(BJ), 5 runs (105 to 111 atoms): 1,068 to 3,940 s each on 16 vCPUs (AMD EPYC).", "search for low forms with the learned potential PET-MAD and D3(BJ) (108 atoms): 2,636 s on 32 vCPUs (AMD EPYC).", "rev-vdW-DF2 single point in our DFT code, with a search for lower electronic states, 4 runs (105 to 111 atoms): 33 to 50 s each on 16 vCPUs (AMD EPYC).", "RPBE single point in our DFT code, with a search for lower electronic states, 4 runs (105 to 111 atoms): 28 to 36 s each on 16 vCPUs (AMD EPYC).", "HSE06-D3(BJ) single point in our DFT code, with a search for lower electronic states, 2 runs (108 to 111 atoms): 13 to 17 s each on one H100.", "ωB97M-V single point in our DFT code, with a search for lower electronic states, 4 runs (105 to 111 atoms): 31 to 43 s each on one H200.", "search for a molecule's low forms with the learned potential OrbMol-v2, 6 runs (2 to 13 atoms): 8 to 18 s each on 8 vCPUs (AMD EPYC).", "r²SCAN+rVV10 relaxation of a molecule in our DFT code, with the learned potential OrbMol-v2 choosing the steps, 6 runs (2 to 13 atoms): 12 to 28 s each on 16 vCPUs (AMD EPYC).", "r²SCAN+rVV10 single point of a molecule in our DFT code, with a search for lower electronic states, 6 runs (2 to 13 atoms): 32 to 50 s each on 8 vCPUs (AMD EPYC).", "rev-vdW-DF2 single point of a molecule in our DFT code, with a search for lower electronic states, 6 runs (2 to 13 atoms): 18 to 33 s each on 8 vCPUs (AMD EPYC).", "RPBE single point of a molecule in our DFT code, with a search for lower electronic states, 6 runs (2 to 13 atoms): 9 to 19 s each on 8 vCPUs (AMD EPYC).", "HSE06-D3(BJ) single point of a molecule in our DFT code, with a search for lower electronic states, 6 runs (2 to 13 atoms): 19 to 41 s each on 8 vCPUs (AMD EPYC).", "ωB97M-V single point of a molecule in our DFT code, with a search for lower electronic states, 3 runs (2 to 5 atoms): 57 to 72 s each on 8 vCPUs (AMD EPYC).", "HSE06-D3(BJ) single point in our DFT code, with a search for lower electronic states, 2 runs (105 atoms): 15 to 19 s each on one H200.", "a run of our DFT code that needed more memory, 3 runs (6 to 13 atoms): 31 to 69 s each on 8 vCPUs (AMD EPYC).", "ωB97M-V single point of a molecule in our DFT code, with a search for lower electronic states, 3 runs (6 to 13 atoms): 19 to 21 s each on one H200.", "r²SCAN+rVV10 single point of the bulk crystal in our DFT code, with a search for lower electronic states (3 atoms): 4 s on 16 vCPUs (AMD EPYC).", "rev-vdW-DF2 single point of the bulk crystal in our DFT code, with a search for lower electronic states (3 atoms): 3 s on 16 vCPUs (AMD EPYC).", "RPBE single point of the bulk crystal in our DFT code, with a search for lower electronic states (3 atoms): 4 s on 16 vCPUs (AMD EPYC).", "HSE06-D3(BJ) single point of the bulk crystal in our DFT code, with a search for lower electronic states (3 atoms): 34 s on 16 vCPUs (AMD EPYC).", "ωB97M-V single point of the bulk crystal in our DFT code, with a search for lower electronic states (3 atoms): 17 s on one H200."]}